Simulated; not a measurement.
{"formula": "LaAg4Ga2", "space_group": "Cmmm", "property": "Bader charges", "method": {"name": "r²SCAN, with Bader's analysis of the density", "program": "our DFT code", "known_error": "In our tests on over 100 crystals, our DFT code's and VASP's mean charges of an element differed by 0.01 e in the median, and by about 0.3 e at most, in perchlorates, where our DFT code's match a calculation with all the electrons."}, "notes": ["A Bader charge is not an oxidation state: in a salt it's usually smaller, and in an alloy it also counts how the atoms share the space.", "Our own script averages the atoms' charges, and gives any maximum of the density on a bond between two like atoms of a non-metal or metalloid to those atoms.", "Electrons between the atoms, as in an electride, count as an atom's unless the density has a maximum there."], "values": {"mean_charges_e": {"La": 1.56, "Ag": -0.29, "Ga": -0.21}, "mean_basin_volumes_Å3": {"La": 23.4, "Ag": 19.9, "Ga": 18.6}}, "structure": {"cell": {"a": 4.468, "b": 13.995, "c": 4.486}, "sites": [["La", "2a", 0, 0, 0], ["Ag", "4i", 0, 0.3155, 0], ["Ag", "4j", 0, 0.1861, 0.5], ["Ga", "4j", 0, 0.4123, 0.5]], "relaxed_in": "r²SCAN", "starting_structure": "a calculated one from the Alexandria database"}, "ground_state": {"method": "r²SCAN", "program": "our DFT code", "energy_above_hull_meV_per_atom": 36, "magnetic_order": "none"}, "run_times": {"this_property": ["Our DFT code, r²SCAN single point with Bader charges (7 atoms, 648 k-points): 29 s on 4 vCPUs (AMD EPYC)."]}}